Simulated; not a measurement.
{"formula": "K6InTe4Cl", "space_group": "P6_3mc", "property": "Pockels effect", "method": {"name": "r²SCAN perturbation theory for χ⁽²⁾, the Raman tensors and the Born charges, and r²SCAN+rVV10 finite displacements for the vibrations at Γ, in a clamped cell at 0 K and at low optical frequency", "program": "The DFT code, with our own scripts for combining those by Veithen, Gonze and Ghosez's formula", "known_error": "In our tests on ten bulk crystals with gaps over 1.5 eV in r²SCAN, a main entry was typically 16% from the measured one and 0.6 to 1.3 times it, but three or four times off against films of AlN and GaN, and other entries were rougher."}, "notes": ["r is in Voigt's notation, with x along a and z along c. Symmetry gives the entries that aren't listed, and all change sign in the inverted crystal.", "Each largest value is over all polarisations of the light and directions of the field. The field's sense, which isn't given, is the one that makes r positive, and its parts' signs follow that.", "A field E changes the refractive index n by −n³rE/2.", "The values leave out spin–orbit coupling.", "The remaining notes are on the crystal's structure and ground state.", "The gap in r²SCAN+rVV10 is typically 20 to 30% too narrow, by our tests.", "With spin–orbit coupling a gap in r²SCAN+rVV10 is usually too narrow, so it needn't be nearer the real one than the gap without."], "caution": "The crystal's structure or ground state is in some doubt; see the notes after the results.", "values": {"largest_r_pm_per_V": 5.38, "largest_n3r_pm_per_V": 42.9, "largest_n3r_over_the_permittivity_along_the_field_pm_per_V": 5.28, "of_the_largest_r": {"light_polarised": "along c", "field": "along c", "electrons_part_pm_per_V": 3.38, "ions_part_pm_per_V": 2.0, "clamped_permittivity_along_the_field": 8.13, "vibrations_that_give_most": [{"frequency_cm-1": 50, "part_pm_per_V": 1.09, "kinetic_energy": "59% on K, 24% on Cl and 12% on Te"}, {"frequency_cm-1": 72, "part_pm_per_V": 1.09, "kinetic_energy": "68% on Te and 24% on In"}, {"frequency_cm-1": 167, "part_pm_per_V": -0.79, "kinetic_energy": "51% on In and 45% on Te"}]}, "r_pm_per_V": {"r33": -5.38, "r51": 0.97, "r13": -0.6}, "electrons_parts_pm_per_V": {"r33": -3.38, "r51": 0.32, "r13": 0.33}, "ions_parts_pm_per_V": {"r33": -2.0, "r51": 0.65, "r13": -0.93}, "refractive_indices_for_light_polarised": {"across c": 1.977, "along c": 1.999}}, "structure": {"cell": {"a": 11.31, "c": 7.908}, "sites": [["K", "6c", 0.1244, 0.8756, 0], ["K", "6c", 0.4805, 0.5195, 0.2989], ["In", "2b", "1/3", "2/3", 0.6824], ["Te", "2b", "1/3", "2/3", 0.0361], ["Te", "6c", 0.1979, 0.8021, 0.5752], ["Cl", "2a", 0, 0, 0.2571]], "relaxed_in": "r²SCAN+rVV10", "starting_structure": "a measured one from the Crystallography Open Database"}, "ground_state": {"method": "r²SCAN+rVV10", "program": "dft", "energy_above_hull_meV_per_atom": 0, "magnetic_order": "none"}, "notes_on_the_results": {"notes": ["The electrons' response keeps r²SCAN's own gap, which is about 2.6 eV on its k-mesh, though a mesh can miss the band edges. The cell is clamped, as above its acoustic resonances, so the part that a piezoelectric strain adds is left out.", "The product n³r is largest for about the same light and field as r.", "The ratio of n³r to the clamped permittivity along the field is largest for about the same light and field as r.", "The remaining notes are on the crystal's structure and ground state.", "The ground state's band edges weren't searched for again with spin–orbit coupling, so its gap with that may be too wide."]}, "run_times": {"this_property": ["r²SCAN DFPT Raman tensors and χ⁽²⁾ with their ground state (24 atoms, 12 k-points, further k-points of its own for the field's response): 9.2 min on 16 vCPUs (Intel Xeon).", "r²SCAN+rVV10 finite-difference Γ-point phonons with their ground state (24 atoms, 36 k-points): 4.9 min on 16 vCPUs (AMD EPYC).", "r²SCAN DFPT permittivity and Born charges with their ground state (24 atoms, 36 k-points, further k-points of its own for the field's response): 41 s on 16 vCPUs (AMD EPYC).", "Together these used 4.0 vCPU-hours."]}}